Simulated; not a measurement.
{"formula": "Y4Pd3Si", "space_group": "Pmm2", "property": "electric field gradients and quadrupole couplings", "method": {"name": "r²SCAN", "program": "our DFT code", "known_error": "In our tests on 74 crystals, 83 quadrupole couplings of various elements lay typically 10% from the measured ones, and within 25% four times in five, though small ones can be far off."}, "notes": ["The gradients are for atoms at rest. Vzz is the tensor's principal value of largest size. A coupling is the size of eQVzz/h, for the isotope's tabulated quadrupole moment Q (Stone, IAEA, INDC(NDS)-0833, 2021). A site's number counts its element's sites in the structure's order."], "caution": "Some of these results are doubtful; see the notes after them.", "structure": {"cell": {"a": 3.937, "b": 4.28, "c": 10.692}, "sites": [["Y", "1a", 0, 0, 0], ["Y", "1b", 0, 0.5, 0.2764], ["Y", "1c", 0.5, 0, 0.4973], ["Y", "1d", 0.5, 0.5, 0.7787], ["Pd", "1a", 0, 0, 0.7223], ["Pd", "1b", 0, 0.5, 0.5534], ["Pd", "1c", 0.5, 0, 0.2128], ["Si", "1d", 0.5, 0.5, 0.0599]], "relaxed_in": "r²SCAN", "starting_structure": "a calculated one from the Alexandria database"}, "values": {"sites": {"Y1": {"Vzz_1e21_V_per_m2": 2.55, "asymmetry": 0.8}, "Y2": {"Vzz_1e21_V_per_m2": -1.58, "asymmetry": 0.61}, "Y3": {"Vzz_1e21_V_per_m2": -1.12, "asymmetry": 0.47}, "Y4": {"Vzz_1e21_V_per_m2": 0.96, "asymmetry": 0.76}, "Pd1": {"Vzz_1e21_V_per_m2": 4.05, "asymmetry": 0.12, "Vzz_axis": "along a", "isotope": "105Pd", "quadrupole_coupling_size_MHz": 64.6, "highest_NQR_line_MHz": 19.3}, "Pd2": {"Vzz_1e21_V_per_m2": 5.05, "asymmetry": 0.11, "Vzz_axis": "along a", "isotope": "105Pd", "quadrupole_coupling_size_MHz": 80.6, "highest_NQR_line_MHz": 24.1}, "Pd3": {"Vzz_1e21_V_per_m2": 9.07, "asymmetry": 0.43, "Vzz_axis": "along a", "isotope": "105Pd", "quadrupole_coupling_size_MHz": 145, "highest_NQR_line_MHz": 42.0}, "Si": {"Vzz_1e21_V_per_m2": -1.21, "asymmetry": 0.63}}}, "ground_state": {"method": "r²SCAN", "program": "our DFT code", "energy_above_hull_meV_per_atom": 21, "magnetic_order": "none"}, "notes_on_the_results": {"notes": ["By Löwdin's projections, Pd1's d orbitals hold 9.34 electrons, and dxy + dx²−y² − (dxz + dyz)/2 − dz² is −0.02, with z along the axis of Vzz; Pd2's d orbitals hold 9.35 electrons, and dxy + dx²−y² − (dxz + dyz)/2 − dz² is −0.01, with z along the axis of Vzz; Pd3's d orbitals hold 9.28 electrons, and dxy + dx²−y² − (dxz + dyz)/2 − dz² is −0.03, with z along the axis of Vzz. These counts move charge from anions to cations, so they compare only between sites with like neighbours, and to about 0.03 electron. A positive imbalance makes Vzz more positive, but uneven p orbitals, which aren't counted, often outweigh it.", "The gradient at Pd1, Pd2 and Pd3 is what is left of large parts that cancel. In our repeats of gradients over 0.3 × 10²¹ V/m² that passed our other checks, our DFT code's and VASP's sizes differed by over a quarter at 3 of 36 sites of Pd and 12 of 55 of Pt.", "At Y1, Y2, Y3, Y4 and Si, a coarser mesh of k-points may change the gradient by up to a quarter, or by 0.04 × 10²¹ V/m² where it is small.", "Where the asymmetry is near 1, Vzz's sign and axis say little."]}, "run_times": {"this_property": ["Our DFT code, r²SCAN single point with electric field gradients, 2 runs (8 atoms): 18 s (1,040 k-points) and 35 s (2,240 k-points) on 16 vCPUs (AMD EPYC).", "Our DFT code, r²SCAN single point (8 atoms, 528 k-points): 50 s on 4 vCPUs (AMD EPYC).", "Together these used 17 vCPU-minutes."]}}